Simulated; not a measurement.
{"formula": "SrGe(PO4)2", "space_group": "C2/c", "property": "Seebeck coefficient against doping and temperature", "of": {"carriers": "electrons"}, "method": {"name": "Boltzmann equation at a constant relaxation time, on r²SCAN's bands with spin–orbit coupling", "program": "The DFT code and BoltzTraP2 26.3.1", "known_error": "In our only tests with gaps over 1 eV in r²SCAN, on three oxides and TiCoSb, whose gaps reach 2.2 eV, it fell short of all 14 measured coefficients, typically by a third."}, "notes": ["BoltzTraP2 interpolated the bands from 178 k-points that symmetry leaves distinct, and misses further points near the edges by about 1 meV.", "Each mass is that of one parabolic band with as many electrons and the same conductivity or Seebeck coefficient.", "The values without an axis are for grains of all orientations side by side. In so low a symmetry the axes are the conductivity's principal ones, which are found anew at each doping and temperature.", "While one sign of carrier conducts, the coefficient depends on how the relaxation time changes with energy, and not on its length. The second set of values has scattering in proportion to the density of states, which in doped crystals missed measurements by more, nearly always falling short, and sometimes had the wrong sign.", "Doping only moves the Fermi level in the static crystal's bands, which is crude at 10²¹ per cm³. Phonon drag and polarons are left out, and whether the crystal can be so doped or so heated isn't calculated.", "The remaining notes are on the crystal's structure and ground state.", "The gap in r²SCAN is typically 20 to 30% too narrow, by our tests."], "structure": {"cell": {"a": 16.241, "b": 5.077, "c": 7.898, "beta": 115.28}, "sites": [["Sr", "4e", 0, 0.6979, 0.25], ["Ge", "4c", 0.25, 0.25, 0], ["P", "8f", 0.1473, 0.2411, 0.263], ["O", "8f", 0.0524, 0.2731, 0.1097], ["O", "8f", 0.1505, 0.0219, 0.8683], ["O", "8f", 0.1645, 0.4723, 0.404], ["O", "8f", 0.2252, 0.2345, 0.2043]], "relaxed_in": "r²SCAN", "starting_structure": "a measured one from the Crystallography Open Database"}, "values": {"net_doping_per_cm3": [1e+18, 1e+19, 1e+20, 1e+21], "seebeck_coefficient_microvolt_per_K": {"300 K": [-440, -247, -90, -48], "600 K": [-539, -343, -167, -84], "900 K": [-616, -419, -235, -114]}, "seebeck_coefficient_with_scattering_by_density_of_states_microvolt_per_K": {"300 K": [-386, -197, -52, 39], "600 K": [-474, -279, -100, 21], "900 K": [-531, -334, -146, -14]}, "seebeck_coefficient_by_axis_microvolt_per_K": {"best conducting": {"300 K": [-443, -250, -95, -69], "600 K": [-553, -358, -185, -114], "900 K": [-646, -449, -268, -145]}, "second": {"300 K": [-438, -245, -87, -8], "600 K": [-528, -331, -149, -18], "900 K": [-582, -385, -194, -35]}, "third": {"300 K": [-436, -243, -84, -5], "600 K": [-525, -328, -146, -15], "900 K": [-579, -382, -192, -32]}}, "conductivity_over_relaxation_time_1e18_per_ohm_m_s": {"300 K": [0.042, 0.42, 3.9, 22], "600 K": [0.038, 0.37, 3.5, 21], "900 K": [0.031, 0.31, 2.9, 19]}, "conductivity_over_relaxation_time_by_axis_1e18_per_ohm_m_s": {"best conducting": {"300 K": [0.058, 0.57, 5.5, 44], "600 K": [0.055, 0.55, 5.3, 43], "900 K": [0.05, 0.5, 4.9, 42]}, "second": {"300 K": [0.037, 0.36, 3.3, 12], "600 K": [0.031, 0.31, 2.8, 11], "900 K": [0.024, 0.23, 2.1, 8.9]}, "third": {"300 K": [0.032, 0.31, 2.8, 10], "600 K": [0.027, 0.27, 2.3, 8.6], "900 K": [0.02, 0.2, 1.7, 7.2]}}, "fermi_level_above_the_conduction_band_bottom_eV": {"300 K": [-0.07, 0.0, 0.11, 0.34], "600 K": [-0.19, -0.07, 0.08, 0.31], "900 K": [-0.35, -0.17, 0.02, 0.28]}, "conductivity_mass_in_electron_masses": {"300 K": [0.67, 0.68, 0.73, 1.3], "600 K": [0.75, 0.75, 0.81, 1.4], "900 K": [0.9, 0.91, 0.97, 1.5]}, "seebeck_mass_in_electron_masses": {"300 K": [0.66, 0.66, 0.69, 1.6], "600 K": [0.71, 0.72, 0.77, 1.5], "900 K": [0.86, 0.87, 0.93, 1.4]}, "highest_power_factor_over_relaxation_time_1e10_W_per_m_K2_s": {"300 K": 5.1, "600 K": 15, "900 K": 25}, "doping_at_that_power_factor_per_cm3": {"300 K": 1e+21, "600 K": 1e+21, "900 K": 1e+21}, "seebeck_coefficient_at_that_power_factor_microvolt_per_K": {"300 K": -48, "600 K": -84, "900 K": -114}, "with_a_coefficient_of_at_least_100_microvolt_per_K": {"highest_power_factor_over_relaxation_time_1e10_W_per_m_K2_s": {"300 K": 3.3, "600 K": 12}, "doping_at_that_power_factor_per_cm3": {"300 K": 4e+19, "600 K": 4e+20}, "seebeck_coefficient_at_that_power_factor_microvolt_per_K": {"300 K": -136, "600 K": -100}}, "gap_of_these_bands_eV": 5.3}, "ground_state": {"method": "r²SCAN", "program": "dft", "energy_above_hull_meV_per_atom": 0, "magnetic_order": "none"}, "notes_on_the_results": {"notes": ["The bands have a gap of 5.30 eV, against a gap of 5.30 eV without spin–orbit coupling.", "Within 0.3 eV of their bottom, the conduction bands have minima at Γ (one valley) and at the zone-boundary point k = (1, 0, 0) (one valley, 0.28 eV higher). Here k is in the reciprocal axes of the conventional cell. Valleys with a barrier of under 15 meV between them count as one.", "The highest power factor is sought among the dopings of 10¹⁷ to 10²¹ per cm³ that give the coefficient the carriers' own sign, and leave the Fermi level within 0.5 eV of the gap. At 300, 600 and 900 K it is still rising at one of those limits. At 300 and 600 K its coefficient is under 100 μV/K in size, so the carriers' own conduction of heat would leave a poor thermoelectric."]}, "run_times": {"this_property": ["r²SCAN+SOC single point with band energies, 3 runs (24 atoms, 36 k-points): from 32 s (bands at 40 k-points) to 72 s (bands at 131 k-points) on 16 vCPUs (AMD EPYC), summing to 2.4 min.", "BoltzTraP2, band interpolation and Boltzmann transport (24 atoms, 14 bands, 178 irreducible k-points): 6 s on 4 vCPUs (AMD EPYC).", "BoltzTraP2, band interpolation and search for valleys (24 atoms, 14 bands, 178 irreducible k-points): 3 s on 4 vCPUs (AMD EPYC).", "Together these used 38 vCPU-minutes."]}}